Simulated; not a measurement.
{"formula": "Mn12Zn4CN3", "space_group": "P4/mmm", "property": "orbital make-up of the electronic states", "method": {"name": "r²SCAN, with Löwdin's projections of the states", "program": "our DFT code", "known_error": "In our tests on 61 crystals, our DFT code and VASP agreed within 0.05 eV on a centre and 1 point on a share nine times in ten, but another choice of orbitals often changes a share by 10 to 60% of itself, and typically moves a centre by 0.1 eV, or by 0.3 for an early metal's d and 0.7 for a metal's p."}, "notes": ["Our DFT code projects the states on free atoms' orbitals, made orthogonal by Löwdin's method, and our own script averages over energy, so counts and shares are approximate.", "A shell's centre is the mean energy of the middle 80% of its filled states, over all its element's atoms, and its marks are the means around their 10% and 90% points. Its count includes its share of the bonds, so a formally empty shell has one too.", "What a shell has below the lowest energy that is counted, as in the 2s bands of N, O and F, is left out, so its count can be short.", "In our tests against measurement (in arXiv:1505.05245 and arXiv:2007.11150), r²SCAN put the d states of Zn and Cd 1.6 to 3.2 eV too high.", "Energies are from the Fermi level, and states are counted down to −12 eV, or −17 for Zn 3d. A shell may have gaps between its marks, so its centre is a mean and needn't be a level. Weight in a distant band can pull a mark far out, and the centre too.", "Densities of states are of both spins, and are converged to about 5%, except beside narrow peaks and in dips. Those at the Fermi level are averaged over about 0.1 eV, so beside a steep edge they take in its tail.", "The rest of the states lies in shells that aren't named, such as most elements' outer s, or in no orbital, as between the atoms. Most metals' empty p shells aren't projected on, so their neighbours' counts and shares take in part of that weight.", "The remaining notes are on the crystal's structure and ground state.", "r²SCAN can give a metal moments that are too large, or that the real one lacks, and can choose the wrong order.", "r²SCAN's large moments on Mn made several metals' volumes over 5% too large in our tests."], "caution": "The crystal's structure or ground state is in some doubt; see the notes after the results.", "structure": {"cell": {"a": 3.982, "c": 15.638}, "sites": [["Mn", "2e", 0, 0.5, 0.5], ["Mn", "2f", 0, 0.5, 0], ["Mn", "2g", 0, 0, 0.1256], ["Mn", "2g", 0, 0, 0.3749], ["Mn", "4i", 0, 0.5, 0.2466], ["Zn", "2h", 0.5, 0.5, 0.1194], ["Zn", "2h", 0.5, 0.5, 0.3748], ["C", "1a", 0, 0, 0], ["N", "1b", 0, 0, 0.5], ["N", "2g", 0, 0, 0.2485]], "relaxed_in": "r²SCAN", "starting_structure": "a calculated one from the Materials Project"}, "values": {"filled_shells": {"Mn 3d": {"electrons_per_atom": 5.6, "centre_eV": -3.03, "lower_mark_eV": -5.6, "upper_mark_eV": -1.1}, "Zn 3d": {"electrons_per_atom": 10.0, "centre_eV": -7.53, "lower_mark_eV": -7.8, "upper_mark_eV": -7.2}, "C 2p": {"electrons_per_atom": 3.6, "centre_eV": -4.94, "lower_mark_eV": -7.1, "upper_mark_eV": -2.3}, "N 2p": {"electrons_per_atom": 4.4, "centre_eV": -6.44, "lower_mark_eV": -8.1, "upper_mark_eV": -3.0}}, "states_at_the_fermi_level_per_eV_per_atom": 0.41, "mean_states_per_eV_per_atom_in_ranges_from_the_fermi_level": {"−1.5 to 0 eV": 0.45, "−0.3 to 0 eV": 0.4, "0 to 0.3 eV": 0.38, "0 to 1.5 eV": 0.68}, "shares_at_the_fermi_level_percent": {"Mn 3d": 78, "N 2p": 3, "C 2p": 2, "Zn 3d": 1, "the rest": 16}, "states_at_the_fermi_level_per_eV_per_atom_of_its_element": {"Mn 3d": 0.53, "Zn 3d": 0.014, "C 2p": 0.21, "N 2p": 0.078}}, "ground_state": {"method": "r²SCAN", "program": "our DFT code", "energy_above_hull_meV_per_atom": 0, "magnetic_order": "ferrimagnetic", "kind_of_order_is_decided_in_this_method": false}, "notes_on_the_results": {"notes": ["Within 1.5 eV of the Fermi level the density of states, per eV and atom and averaged over about 0.1 eV, is highest (0.96) at +1.30 eV. Within 1.5 eV of the Fermi level it is lowest (0.31) at −0.45 eV.", "The remaining notes are on the crystal's structure and ground state.", "The magnetic order is undecided, since the lowest states are too close to rank with confidence."]}, "run_times": {"this_property": ["Our DFT code, r²SCAN single point with density of states (20 atoms, 243 k-points, 1,445-point k-mesh for the density of states, spin-polarised): 68 s on 16 vCPUs (AMD EPYC)."]}}